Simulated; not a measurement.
{"formula": "Mg6RhPd", "space_group": "I4/mmm", "property": "Bader charges", "method": {"name": "r²SCAN, with Bader's analysis of the density", "program": "our DFT code", "known_error": "In our tests on over 100 crystals, our DFT code's and VASP's mean charges of an element differed by 0.01 e in the median, and by about 0.3 e at most, in perchlorates, where our DFT code's match a calculation with all the electrons."}, "notes": ["Sites are numbered by element in the order of the structure's list, and are given only where an element's atoms differ by 0.05 e or more.", "A Bader charge is not an oxidation state: in a salt it's usually smaller, and in an alloy it also counts how the atoms share the space.", "Our own script averages the atoms' charges, and gives any maximum of the density on a bond between two like atoms of a non-metal or metalloid to those atoms.", "Electrons between the atoms, as in an electride, count as an atom's unless the density has a maximum there."], "values": {"mean_charges_e": {"Mg": 0.89, "Rh": -3.12, "Pd": -2.24}, "charges_of_unlike_sites_e": {"Mg1": -0.22, "Mg2": 1.45}, "mean_basin_volumes_Å3": {"Mg": 13.0, "Rh": 39.1, "Pd": 32.0}}, "structure": {"cell": {"a": 4.49, "c": 14.803}, "sites": [["Mg", "4e", 0, 0, 0.2455], ["Mg", "8g", 0, 0.5, 0.101], ["Rh", "2a", 0, 0, 0], ["Pd", "2b", 0, 0, 0.5]], "relaxed_in": "r²SCAN", "starting_structure": "a calculated one from the Alexandria database"}, "ground_state": {"method": "r²SCAN", "program": "our DFT code", "energy_above_hull_meV_per_atom": 36, "magnetic_order": "none"}, "run_times": {"this_property": ["Our DFT code, r²SCAN single point with Bader charges (8 atoms, 576 k-points): 17 s on 4 vCPUs (AMD EPYC)."]}}